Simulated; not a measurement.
{"formula": "NbW5", "space_group": "Cmmm", "property": "relaxed structure and formation energy", "method": {"name": "r²SCAN", "program": "dft", "known_error": "On alloys and other crystals with few anions or none in our tests, it missed measured formation enthalpies by 0.05 eV per atom and volumes by 1.5% on average. Its competing phases and elements may have used one too. Put on one zero, their energies agreed within 0.13 meV per atom in nine of ten, but about one magnetic run in fifty ended in another state."}, "notes": ["A learned potential took the relaxation's first steps, and DFT finished it. No distortion of lower symmetry was looked for, except any that an order of spins or orbitals brings, so the crystal may be unstable against one.", "The values with spin–orbit coupling rest on a further run, with no atom moved. All the others leave it out.", "The hull is built from a list of measured and predicted phases of these elements, in the same method. Most of those were relaxed by a learned potential and then loosely by DFT, which in a few left the potential's cell as it was.", "In our tests the cohesive energies of 22 transition metals missed by 0.4 eV per atom on average, and a compound carries its elements' errors in proportion.", "The states at the Fermi level are averaged over about 0.1 eV.", "A label such as W1 counts that element's sites, in the structure's order.", "The formation energy is relative to bcc Nb and bcc W.", "Our list of phases has no other structure of this formula, so none was compared."], "values": {"formation_energy_eV_per_atom": -0.05, "energy_above_hull_meV_per_atom": 0, "cohesive_energy_eV_per_atom": 7.76, "band_gap_eV": 0.0, "states_at_fermi_level_per_eV_per_atom": 0.37, "unenhanced_sommerfeld_coefficient_mJ_per_K2_per_mol_of_atoms": 0.87, "density_g_per_cm3": 17.3, "volume_Å3_per_atom": 16.19, "magnetic_order": "none", "formation_energy_with_spin_orbit_eV_per_atom": -0.043, "band_gap_with_spin_orbit_eV": 0.0, "states_at_fermi_level_with_spin_orbit_per_eV_per_atom": 0.37, "dimensions_of_bonding": 3, "is_polar": false, "nearest_neighbours_Å": {"W–W": 2.74, "Nb–W": 2.77}, "neighbours": {"Nb": "14 W (8 at 2.77, 2 at 3.17 and 4 at 3.19 Å)", "W1": "10 W (8 at 2.77 and 2 at 3.18 Å) and 4 Nb at 3.19 Å", "W2": "11 W (6 at 2.74 to 2.77 and 5 at 3.19 to 3.22 Å) and 3 Nb (2 at 2.77 and 1 at 3.17 Å)", "W3": "12 W (6 at 2.75 to 2.77 and 6 at 3.18 to 3.21 Å) and 2 Nb at 2.77 Å"}, "lowest_mixture_of_other_formulas": [{"formula": "Nb3W17", "space_group": "R3m", "share_of_atoms": 0.833, "formation_energy_eV_per_atom": -0.042, "structure_is_from": "our own calculations"}, {"formula": "NbW3", "space_group": "Fm-3m", "share_of_atoms": 0.167, "formation_energy_eV_per_atom": -0.062, "structure_is_by_analogy": true}], "energy_above_that_mixture_meV_per_atom": -4}, "structure": {"cell": {"a": 4.507, "b": 9.567, "c": 4.507}, "sites": [["Nb", "2a", 0, 0, 0], ["W", "2c", 0.5, 0, 0.5], ["W", "4i", 0, 0.3316, 0], ["W", "4j", 0, 0.1678, 0.5]], "relaxed_in": "r²SCAN", "before_relaxation": {"source": "a calculated one from the Alexandria database", "space_group": "Cmmm", "cell": {"a": 4.534, "b": 9.605, "c": 4.526}, "sites": [["Nb", "2a", 0, 0, 0], ["W", "2c", 0.5, 0, 0.5], ["W", "4i", 0, 0.3318, 0], ["W", "4j", 0, 0.1679, 0.5]]}}, "notes_on_the_results": {"notes": ["The relaxed crystal is itself among the listed phases, one from Alexandria.", "No lower state came from starting with parallel spins."]}, "run_times": {"relaxation_and_ground_state": ["The learned potential PET-MAD, first guess at the structure, which DFT may not use (6 atoms): 13 s on 4 vCPUs (AMD EPYC).", "r²SCAN single point, 5 runs (6 atoms): from 7 s (320 k-points, light settings) to 13 s (972 k-points) on 4 vCPUs (AMD EPYC), summing to 47 s.", "r²SCAN relaxation (6 atoms, 420 k-points, 5 steps): 16 s on 4 vCPUs (AMD EPYC).", "r²SCAN relaxation (6 atoms, 972 k-points, 5 steps): 12 s on 16 vCPUs (AMD EPYC).", "r²SCAN single point with band energies (6 atoms, 480 k-points, bands at 382 k-points): 8 s on 16 vCPUs (AMD EPYC).", "r²SCAN single point with density of states (6 atoms, 300 k-points, 2,400-point k-mesh for the density of states): 13 s on 4 vCPUs (AMD EPYC).", "r²SCAN+SOC single point with density of states (6 atoms, 300 k-points, 2,400-point k-mesh for the density of states): 14 s on 16 vCPUs (AMD EPYC).", "Together these used 15 vCPU-minutes."]}}